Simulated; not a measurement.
{"formula": "Ca4PtZn3", "space_group": "Pmm2", "property": "surface energy and work function", "of": {"face": "(0 0 1)", "terminations": ["Ca, with Zn at 1.04 Å beneath it as cut", "Ca, with Pt at 0.87 Å beneath it as cut"]}, "method": {"name": "r²SCAN on a slab", "program": "dft", "known_error": "In our r²SCAN tests, work functions were 0.2 eV too low on average and up to 0.7 (37 faces of 16 crystals), and five elements' mean surface energies within 21% of measurement; compounds' are untested."}, "notes": ["The surface stress is rough: in our test on one face of a metal, it went from 0.8 to 1.9 N/m with the mesh and the thickness.", "The cut breaks 22.0 Ca–Ca (3.76 Å), 5.5 Ca–Pt (3.10 Å) and 5.5 Ca–Zn (3.27 Å) bonds per nm², for the two new faces together.", "The slab's two sides differ, so its energy and stress are their means, and any pair of numbers is in the order of the terminations.", "The slab is bare and stoichiometric. A learned potential (PET-OMat) chose its cut and starting positions, from which r²SCAN relaxed it, with its middle held. A reconstruction may have been missed, and no other thickness was tried.", "The values leave out spin–orbit coupling."], "values": {"mean_surface_energy_J_per_m2": 0.57, "work_function_eV": [2.76, 2.6], "mean_tensile_surface_stress_averaged_over_directions_N_per_m": 0.7, "outer_atoms_move_out_from_slab_middle_A": [{"Ca": -0.12}, {"Ca": 0.03}]}, "structure": {"cell": {"a": 4.176, "b": 4.364, "c": 11.059}, "sites": [["Ca", "1a", 0, 0, 0], ["Ca", "1b", 0, 0.5, 0.3036], ["Ca", "1c", 0.5, 0, 0.5252], ["Ca", "1d", 0.5, 0.5, 0.7981], ["Pt", "1a", 0, 0, 0.7198], ["Zn", "1b", 0, 0.5, 0.5983], ["Zn", "1c", 0.5, 0, 0.2188], ["Zn", "1d", 0.5, 0.5, 0.0938]], "relaxed_in": "r²SCAN", "starting_structure": "a calculated one from the Alexandria database", "slab": {"atoms": 8, "thickness_A": 11.1, "surface_cell": {"a": 4.18, "b": 4.36, "gamma": 90.0}}}, "ground_state": {"method": "r²SCAN", "program": "dft", "energy_above_hull_meV_per_atom": 25, "magnetic_order": "none"}, "notes_on_the_results": {"notes": ["Another cut of this face gives 0.49 J/m², as the mean of its two sides."]}, "run_times": {"this_property": ["The learned potential PET-OMat, first guess at the structure, which DFT may not use (8 atoms): 15 s on 4 vCPUs (Intel Xeon).", "The learned potential PET-OMat, screening and relaxations of candidate slabs, 3 runs (at most 112 atoms): from 18 s (1 face) to 3.0 min (12 faces) on 16 vCPUs, summing to 3.6 min.", "r²SCAN relaxation in a fixed cell, 4 runs (cell with vacuum, 4 steps): from 12 s (8 atoms, 81 k-points) to 1.7 min (24 atoms, 36 k-points) on 16 vCPUs, summing to 2.6 min.", "r²SCAN single point, 2 runs (8 atoms, 169 k-points, cell with vacuum): 76 to 80 s each on 4 vCPUs (Intel Xeon).", "r²SCAN single point, 5 runs: from 11 s (8 atoms, 1,014 k-points) to 65 s (24 atoms, 65 k-points, cell with vacuum) on 16 vCPUs, summing to 3.1 min.", "Together these used 2.7 vCPU-hours.", "These runs were for 4 cuts of its faces together."]}}